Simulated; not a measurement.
{"series": "dissociative adsorption, as the crystal changes (reaction: SiH₃CH₃(g) → SiH₃* + CH₃*; face: (001)-2×1; cover of the other sites: none; site: whichever two nearby dimer atoms give the lowest path)", "what_changes": "the crystal", "about": "These values are gathered from the members' own records, and the series may have further members that aren't given here. A pair of members is compared in the methods that have both. The methods disagree on it if two put it in opposite orders, each by more than any stated margin, and it's otherwise too close to tell if one is within that margin. Signs are counted likewise. A percentage is null where the mean size is within the margin. Agreement between methods doesn't show that they're right.", "quantities": [{"quantity": "the barrier from the lowest earlier minimum on the surface to the saddle, in eV", "methods_and_checks": ["Plane-wave PAW DFT on slabs in the DFT code, with no zero-point terms. A learned potential proposed the structures, r²SCAN+rVV10 converged them, and any other method is a single point on those. This sort of step missed our check against measurements. Against 3 measured activation energies of hydrides' and HCl's sticking on Si(001) and Ge(001), with zero-point terms added and the lowest of our mechanisms for each, r²SCAN+rVV10 was off by 0.33 eV on average (98% of their mean size), and too low in each. On the same structures the error was 0.26 eV (77%) in HSE06-D3(BJ), 0.21 eV (62%) in rev-vdW-DF2, 0.19 eV (57%) in RPBE. An apparent activation energy of sticking is only a rough measure of the saddle's energy from the gas. RPBE has no dispersion term, so can put a state that dispersion binds, as it does a large adsorbed molecule, far too high. The methods' agreement is therefore also counted without it."], "members": [{"member": "Ge, at whichever two nearby dimer atoms give the lowest path (bare Ge and bare Ge)", "note": "Its own record lists a doubt.", "r²SCAN+rVV10": 1.41, "HSE06-D3(BJ)": 1.41, "rev-vdW-DF2": 1.47, "RPBE": 1.54}, {"member": "Si, at whichever two nearby dimer atoms give the lowest path (bare Si and bare Si)", "r²SCAN+rVV10": 1.29, "HSE06-D3(BJ)": 1.29, "rev-vdW-DF2": 1.31, "RPBE": 1.31}], "agreement": {"margin": 0.03, "all methods but RPBE": {"on_each_member's_sign": {"agree": 2, "disagree": 0}, "on_each_pair's_order": {"agree": 1, "disagree": 0}}, "all methods": {"on_each_member's_sign": {"agree": 2, "disagree": 0}, "on_each_pair's_order": {"agree": 1, "disagree": 0}}, "HSE06-D3(BJ) against r²SCAN+rVV10": {"on_each_member's_sign": {"agree": 2, "disagree": 0}, "on_each_pair's_order": {"agree": 1, "disagree": 0}, "mean_difference": 0.0, "mean_absolute_difference_as_percent_of_the_mean_size": 0.0, "mean_absolute_difference_in_changes_between_members_as_percent_of_their_mean_size": 0.0}, "rev-vdW-DF2 against r²SCAN+rVV10": {"on_each_member's_sign": {"agree": 2, "disagree": 0}, "on_each_pair's_order": {"agree": 1, "disagree": 0}, "mean_difference": 0.04, "mean_absolute_difference_as_percent_of_the_mean_size": 3.0, "mean_absolute_difference_in_changes_between_members_as_percent_of_their_mean_size": 33.3}, "RPBE against r²SCAN+rVV10": {"on_each_member's_sign": {"agree": 2, "disagree": 0}, "on_each_pair's_order": {"agree": 1, "disagree": 0}, "mean_difference": 0.075, "mean_absolute_difference_as_percent_of_the_mean_size": 5.6, "mean_absolute_difference_in_changes_between_members_as_percent_of_their_mean_size": 91.7}}}, {"quantity": "the largest rise on the whole way from the reactants to the products, any desorption included, in eV", "methods_and_checks": ["Plane-wave PAW DFT on slabs in the DFT code, with no zero-point terms. A learned potential proposed the structures, r²SCAN+rVV10 converged them, and any other method is a single point on those. This sort of step missed our check against measurements. Against 3 measured activation energies of hydrides' and HCl's sticking on Si(001) and Ge(001), with zero-point terms added and the lowest of our mechanisms for each, r²SCAN+rVV10 was off by 0.33 eV on average (98% of their mean size), and too low in each. On the same structures the error was 0.26 eV (77%) in HSE06-D3(BJ), 0.21 eV (62%) in rev-vdW-DF2, 0.19 eV (57%) in RPBE. An apparent activation energy of sticking is only a rough measure of the saddle's energy from the gas. RPBE has no dispersion term, so can put a state that dispersion binds, as it does a large adsorbed molecule, far too high. The methods' agreement is therefore also counted without it."], "members": [{"member": "Ge, at whichever two nearby dimer atoms give the lowest path (bare Ge and bare Ge)", "note": "Its own record lists a doubt.", "r²SCAN+rVV10": 1.41, "HSE06-D3(BJ)": 1.41, "rev-vdW-DF2": 1.47, "RPBE": 1.72}, {"member": "Si, at whichever two nearby dimer atoms give the lowest path (bare Si and bare Si)", "r²SCAN+rVV10": 1.29, "HSE06-D3(BJ)": 1.29, "rev-vdW-DF2": 1.31, "RPBE": 1.38}], "agreement": {"margin": 0.03, "all methods but RPBE": {"on_each_member's_sign": {"agree": 2, "disagree": 0}, "on_each_pair's_order": {"agree": 1, "disagree": 0}}, "all methods": {"on_each_member's_sign": {"agree": 2, "disagree": 0}, "on_each_pair's_order": {"agree": 1, "disagree": 0}}, "HSE06-D3(BJ) against r²SCAN+rVV10": {"on_each_member's_sign": {"agree": 2, "disagree": 0}, "on_each_pair's_order": {"agree": 1, "disagree": 0}, "mean_difference": 0.0, "mean_absolute_difference_as_percent_of_the_mean_size": 0.0, "mean_absolute_difference_in_changes_between_members_as_percent_of_their_mean_size": 0.0}, "rev-vdW-DF2 against r²SCAN+rVV10": {"on_each_member's_sign": {"agree": 2, "disagree": 0}, "on_each_pair's_order": {"agree": 1, "disagree": 0}, "mean_difference": 0.04, "mean_absolute_difference_as_percent_of_the_mean_size": 3.0, "mean_absolute_difference_in_changes_between_members_as_percent_of_their_mean_size": 33.3}, "RPBE against r²SCAN+rVV10": {"on_each_member's_sign": {"agree": 2, "disagree": 0}, "on_each_pair's_order": {"agree": 1, "disagree": 0}, "mean_difference": 0.2, "mean_absolute_difference_as_percent_of_the_mean_size": 14.8, "mean_absolute_difference_in_changes_between_members_as_percent_of_their_mean_size": 183.3}}}, {"quantity": "the saddle's energy from the gas, in eV", "methods_and_checks": ["Plane-wave PAW DFT on slabs in the DFT code, with no zero-point terms. A learned potential proposed the structures, r²SCAN+rVV10 converged them, and any other method is a single point on those. This sort of step missed our check against measurements. Against 3 measured activation energies of hydrides' and HCl's sticking on Si(001) and Ge(001), with zero-point terms added and the lowest of our mechanisms for each, r²SCAN+rVV10 was off by 0.33 eV on average (98% of their mean size), and too low in each. On the same structures the error was 0.26 eV (77%) in HSE06-D3(BJ), 0.21 eV (62%) in rev-vdW-DF2, 0.19 eV (57%) in RPBE. An apparent activation energy of sticking is only a rough measure of the saddle's energy from the gas. RPBE has no dispersion term, so can put a state that dispersion binds, as it does a large adsorbed molecule, far too high. The methods' agreement is therefore also counted without it."], "members": [{"member": "Ge, at whichever two nearby dimer atoms give the lowest path (bare Ge and bare Ge)", "note": "Its own record lists a doubt.", "r²SCAN+rVV10": 0.88, "HSE06-D3(BJ)": 0.78, "rev-vdW-DF2": 1.05, "RPBE": 1.72}, {"member": "Si, at whichever two nearby dimer atoms give the lowest path (bare Si and bare Si)", "r²SCAN+rVV10": 0.68, "HSE06-D3(BJ)": 0.56, "rev-vdW-DF2": 0.75, "RPBE": 1.38}], "agreement": {"margin": 0.03, "all methods but RPBE": {"on_each_member's_sign": {"agree": 2, "disagree": 0}, "on_each_pair's_order": {"agree": 1, "disagree": 0}}, "all methods": {"on_each_member's_sign": {"agree": 2, "disagree": 0}, "on_each_pair's_order": {"agree": 1, "disagree": 0}}, "HSE06-D3(BJ) against r²SCAN+rVV10": {"on_each_member's_sign": {"agree": 2, "disagree": 0}, "on_each_pair's_order": {"agree": 1, "disagree": 0}, "mean_difference": -0.11, "mean_absolute_difference_as_percent_of_the_mean_size": 14.1, "mean_absolute_difference_in_changes_between_members_as_percent_of_their_mean_size": 10.0}, "rev-vdW-DF2 against r²SCAN+rVV10": {"on_each_member's_sign": {"agree": 2, "disagree": 0}, "on_each_pair's_order": {"agree": 1, "disagree": 0}, "mean_difference": 0.12, "mean_absolute_difference_as_percent_of_the_mean_size": 15.4, "mean_absolute_difference_in_changes_between_members_as_percent_of_their_mean_size": 50.0}, "RPBE against r²SCAN+rVV10": {"on_each_member's_sign": {"agree": 2, "disagree": 0}, "on_each_pair's_order": {"agree": 1, "disagree": 0}, "mean_difference": 0.77, "mean_absolute_difference_as_percent_of_the_mean_size": 98.7, "mean_absolute_difference_in_changes_between_members_as_percent_of_their_mean_size": 70.0}}}, {"quantity": "the adsorption energy, in eV", "methods_and_checks": ["Plane-wave PAW DFT on slabs in the DFT code, with no zero-point terms. A learned potential proposed the structures, r²SCAN+rVV10 converged them, and any other method is a single point on those. This sort of step missed our check against measurements. Against 3 measured activation energies of hydrides' and HCl's sticking on Si(001) and Ge(001), with zero-point terms added and the lowest of our mechanisms for each, r²SCAN+rVV10 was off by 0.33 eV on average (98% of their mean size), and too low in each. On the same structures the error was 0.26 eV (77%) in HSE06-D3(BJ), 0.21 eV (62%) in rev-vdW-DF2, 0.19 eV (57%) in RPBE. An apparent activation energy of sticking is only a rough measure of the saddle's energy from the gas. RPBE has no dispersion term, so can put a state that dispersion binds, as it does a large adsorbed molecule, far too high. The methods' agreement is therefore also counted without it."], "members": [{"member": "Ge, at whichever two nearby dimer atoms give the lowest path (bare Ge and bare Ge)", "note": "Its own record lists a doubt.", "r²SCAN+rVV10": -0.52, "HSE06-D3(BJ)": -0.63, "rev-vdW-DF2": -0.42, "RPBE": 0.18}, {"member": "Si, at whichever two nearby dimer atoms give the lowest path (bare Si and bare Si)", "r²SCAN+rVV10": -0.61, "HSE06-D3(BJ)": -0.73, "rev-vdW-DF2": -0.55, "RPBE": 0.07}], "agreement": {"margin": 0.03, "all methods but RPBE": {"on_each_member's_sign": {"agree": 2, "disagree": 0}, "on_each_pair's_order": {"agree": 1, "disagree": 0}}, "all methods": {"on_each_member's_sign": {"agree": 0, "disagree": 2}, "on_each_pair's_order": {"agree": 1, "disagree": 0}}, "HSE06-D3(BJ) against r²SCAN+rVV10": {"on_each_member's_sign": {"agree": 2, "disagree": 0}, "on_each_pair's_order": {"agree": 1, "disagree": 0}, "mean_difference": -0.115, "mean_absolute_difference_as_percent_of_the_mean_size": 20.4, "mean_absolute_difference_in_changes_between_members_as_percent_of_their_mean_size": 11.1}, "rev-vdW-DF2 against r²SCAN+rVV10": {"on_each_member's_sign": {"agree": 2, "disagree": 0}, "on_each_pair's_order": {"agree": 1, "disagree": 0}, "mean_difference": 0.08, "mean_absolute_difference_as_percent_of_the_mean_size": 14.2, "mean_absolute_difference_in_changes_between_members_as_percent_of_their_mean_size": 44.4}, "RPBE against r²SCAN+rVV10": {"on_each_member's_sign": {"agree": 0, "disagree": 2}, "on_each_pair's_order": {"agree": 1, "disagree": 0}, "mean_difference": 0.69, "mean_absolute_difference_as_percent_of_the_mean_size": 122.1, "mean_absolute_difference_in_changes_between_members_as_percent_of_their_mean_size": 22.2}}}, {"quantity": "the reaction energy, in eV", "methods_and_checks": ["Plane-wave PAW DFT on slabs in the DFT code, with no zero-point terms. A learned potential proposed the structures, r²SCAN+rVV10 converged them, and any other method is a single point on those. This sort of step missed our check against measurements. Against 3 measured activation energies of hydrides' and HCl's sticking on Si(001) and Ge(001), with zero-point terms added and the lowest of our mechanisms for each, r²SCAN+rVV10 was off by 0.33 eV on average (98% of their mean size), and too low in each. On the same structures the error was 0.26 eV (77%) in HSE06-D3(BJ), 0.21 eV (62%) in rev-vdW-DF2, 0.19 eV (57%) in RPBE. An apparent activation energy of sticking is only a rough measure of the saddle's energy from the gas. RPBE has no dispersion term, so can put a state that dispersion binds, as it does a large adsorbed molecule, far too high. The methods' agreement is therefore also counted without it."], "members": [{"member": "Ge, at whichever two nearby dimer atoms give the lowest path (bare Ge and bare Ge)", "note": "Its own record lists a doubt.", "r²SCAN+rVV10": -1.45, "HSE06-D3(BJ)": -1.55, "rev-vdW-DF2": -1.09, "RPBE": -0.63}, {"member": "Si, at whichever two nearby dimer atoms give the lowest path (bare Si and bare Si)", "r²SCAN+rVV10": -2.34, "HSE06-D3(BJ)": -2.43, "rev-vdW-DF2": -2.13, "RPBE": -1.63}], "agreement": {"margin": 0.03, "all methods but RPBE": {"on_each_member's_sign": {"agree": 2, "disagree": 0}, "on_each_pair's_order": {"agree": 1, "disagree": 0}}, "all methods": {"on_each_member's_sign": {"agree": 2, "disagree": 0}, "on_each_pair's_order": {"agree": 1, "disagree": 0}}, "HSE06-D3(BJ) against r²SCAN+rVV10": {"on_each_member's_sign": {"agree": 2, "disagree": 0}, "on_each_pair's_order": {"agree": 1, "disagree": 0}, "mean_difference": -0.095, "mean_absolute_difference_as_percent_of_the_mean_size": 5.0, "mean_absolute_difference_in_changes_between_members_as_percent_of_their_mean_size": 1.1}, "rev-vdW-DF2 against r²SCAN+rVV10": {"on_each_member's_sign": {"agree": 2, "disagree": 0}, "on_each_pair's_order": {"agree": 1, "disagree": 0}, "mean_difference": 0.285, "mean_absolute_difference_as_percent_of_the_mean_size": 15.0, "mean_absolute_difference_in_changes_between_members_as_percent_of_their_mean_size": 16.9}, "RPBE against r²SCAN+rVV10": {"on_each_member's_sign": {"agree": 2, "disagree": 0}, "on_each_pair's_order": {"agree": 1, "disagree": 0}, "mean_difference": 0.765, "mean_absolute_difference_as_percent_of_the_mean_size": 40.4, "mean_absolute_difference_in_changes_between_members_as_percent_of_their_mean_size": 12.4}}}]}